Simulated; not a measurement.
{"formula": "C8H8CuF6N4Sb", "space_group": "P-1", "property": "refractive index and optical absorption", "method": {"name": "r²SCAN+rVV10 by independent particles, moved to HSE06's gap, without excitons, local fields, phonons or spin–orbit coupling", "program": "dft", "known_error": "In our tests on 54 crystals with direct gaps over 1.2 eV, it missed the refractive index measured below the gap by 3% on average, while Abbe numbers were about a quarter too high, and absorption near the edge was often only half the measured."}, "notes": ["Local fields would lower the index and the absorption most for light polarised perpendicular to its chains. If p, d or f levels of Sb form a band edge, spin–orbit coupling mixes them, which can brighten a weak or forbidden transition, though not one that parity forbids, and can shrink the spread between polarisations.", "The onsets share the error of HSE06's gap. In our tests on 80 compounds of Cu or Ag, HSE06 missed the measured gap by 0.35 eV on average, and was usually too narrow.", "The remaining notes are on the crystal's structure and ground state.", "r²SCAN+rVV10 puts Cu's and Ag's filled d levels too high, so such a compound's gap is typically 0.6 to 1.1 eV too narrow, and can close."], "caution": "The crystal's structure or ground state is in some doubt; see the notes after the results.", "values": {"refractive_index_at_long_wavelengths": 1.74, "electronic_permittivity": 3.01, "refractive_index_at_589_nm": 1.84, "refractive_index_at_589_nm_by_polarisation": {"at 15° from b": 1.64, "at 34° from a": 1.88, "at 8° from c": 1.98}, "birefringence_at_long_wavelengths": 0.216, "birefringence_at_589_nm": 0.338, "abbe_number": 5.9, "onset_of_direct_absorption_at_1_per_μm_eV": 2.95, "onset_above_band_gap_eV": 0.0, "onset_of_direct_absorption_at_10_per_μm_eV": 2.98, "direct_absorption_at_589_nm_per_μm": 0, "efficiency_of_an_ideal_solar_cell_0.5_μm_thick_by_direct_absorption_percent": 5.2}, "structure": {"cell": {"a": 7.677, "b": 8.329, "c": 10.551, "alpha": 87.17, "beta": 85.87, "gamma": 68.04}, "sites": [["Cu", "2i", 0.2191, 0.0777, 0.2595], ["Sb", "2i", 0.0452, 0.6892, 0.2088], ["C", "2i", 0.1029, 0.6903, 0.6079], ["C", "2i", 0.1677, 0.7461, 0.8059], ["C", "2i", 0.2832, 0.5673, 0.5929], ["C", "2i", 0.3478, 0.6221, 0.7887], ["C", "2i", 0.3852, 0.1614, 0.0285], ["C", "2i", 0.4375, 0.8792, 0.4665], ["C", "2i", 0.515, 0.1302, 0.9264], ["C", "2i", 0.56, 0.8478, 0.5623], ["N", "2i", 0.0441, 0.7798, 0.7152], ["N", "2i", 0.3689, 0.0315, 0.1034], ["N", "2i", 0.3755, 0.0322, 0.4034], ["N", "2i", 0.407, 0.5315, 0.6827], ["H", "2i", 0.0039, 0.7176, 0.534], ["H", "2i", 0.1202, 0.8178, 0.8926], ["H", "2i", 0.2904, 0.292, 0.0497], ["H", "2i", 0.3896, 0.7807, 0.4372], ["H", "2i", 0.3279, 0.4989, 0.5044], ["H", "2i", 0.446, 0.5938, 0.8631], ["H", "2i", 0.5258, 0.2355, 0.8659], ["H", "2i", 0.6098, 0.7243, 0.6129], ["F", "2i", 0.0537, 0.1201, 0.9047], ["F", "2i", 0.0857, 0.4305, 0.8654], ["F", "2i", 0.1588, 0.2107, 0.6715], ["F", "2i", 0.1497, 0.4985, 0.3225], ["F", "2i", 0.1801, 0.8073, 0.2855], ["F", "2i", 0.2546, 0.5917, 0.0917]], "relaxed_in": "r²SCAN+rVV10", "starting_structure": "a measured one from the Crystallography Open Database"}, "ground_state": {"method": "r²SCAN+rVV10", "program": "dft", "energy_above_hull_meV_per_atom": 233, "magnetic_order": "none"}, "notes_on_the_results": {"notes": ["Every transition is moved up by 1.13 eV, which makes the least direct gap 2.95 eV, as in HSE06. That is also its band gap.", "The transition across r²SCAN+rVV10's least direct gap, at Γ, is weak: its Kane energy 2|p|²/m is 0.04 eV, as a mean over polarisations. The first transition at that point whose mean Kane energy is 1 eV or more lies 2.60 eV higher. But absorption is strong just above that gap, so the transition across the least direct gap doesn't describe the edge.", "Some polarisation reaches 1 per μm at 2.95 eV, and at 3.70 eV all of them do, a spread of 0.74 eV. The first polarisation lies at 28° from c and the last at 40° from c, 60° apart.", "Up to 10 eV, the mean ε₂, smoothed by 0.1 eV, has 6 peaks, of which the lowest in energy and the most prominent are 4.1 at 3.1 eV, 4.9 at 5.6 eV, 3.5 at 6.7 eV and 2.4 at 8.8 eV.", "Sunlight (AM1.5G) offers 2.1 mA/cm² above the band gap of 2.95 eV, of which a film 500 nm thick on a mirror, with no reflection at its front, absorbs 2.1. With only the radiative loss of a perfect absorber with that gap, a film's efficiency would be 5.2%.", "The remaining notes are on the crystal's structure and ground state.", "The crystal's relaxation moved far from the starting structure.", "Its volume ends 5% smaller than in the measured structure from which it began. The calculation leaves out thermal and zero-point expansion."]}, "run_times": {"this_property": ["HSE06 single point with band energies (56 atoms, 18 k-points, bands at 8 k-points): 54 s on 32 vCPUs (AMD EPYC).", "r²SCAN+rVV10 single point with independent-particle optics (56 atoms, 32 k-points, 281 bands, k·p interpolation between the k-points): 67 s on 16 vCPUs (AMD EPYC).", "r²SCAN+rVV10 single point with independent-particle optics (56 atoms, 32 k-points, 1 k-point for the optics, 75 empty bands): 91 s on 16 vCPUs (AMD EPYC).", "Together these used 71 vCPU-minutes."]}}